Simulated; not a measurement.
{"about": "The threshold displacement energy is the least kinetic energy that one atom of a crystal has to be given for a defect to be left behind. It decides which ions and electrons damage the crystal in plasma etching, ion implantation and electron microscopy, and it depends strongly on the direction of the kick.", "case": "C, bonded to 4 Si, in SiC (4H structure), kicked in one direction (random direction 4, along [0.59 −1 0.41 −0.04], 34° from pointing at a bonded neighbour)", "series": ["Displacing C, bonded to 4 Si, in SiC (4H structure), as the kick's direction (indexed in hexagonal axes) changes", "Displacing an atom X, bonded to 4 A, in crystals AX of the 4H structure, with the kick's direction fixed (random direction 4, along [0.59 −1 0.41 −0.04], 34° from pointing at a bonded neighbour), as the crystal changes"], "method": "Born–Oppenheimer molecular dynamics in r²SCAN, in VASP (plane waves to 400 eV, the PAW files Si_GW, C_GW_new, the Γ point alone, no spin, and Gaussian smearing of 0.1 eV), in a cell of 192 atoms at the lattice constants of r²SCAN. One atom of the relaxed crystal is given the kick, and our own velocity Verlet integrator moves the atoms on VASP's forces. Friction on the half of the atoms that lie farthest from the kick stands in for the rest of the crystal. A trajectory ends once every atom is back on a site of its own element, though not necessarily its first one, or once the damage has stopped changing. What is left is then relaxed, and counts as damage if an atom is still out of place and the cell lies over 0.5 eV above the perfect one. The kick is raised in strides of 20%, or more while no atom gets far, and the first stride that leaves damage is halved. Where an atom first went over 1.8 bonds and came back, at under two thirds of the threshold, the kicks 9.5% on either side are tried too. Of this element's two sites, the struck one is that with an atom of the other element 3.15 Å away along c.", "limits": "The nuclei are classical and start at rest, with no thermal or zero-point motion, which would blur the threshold. The electrons stay in their lowest state without spin, so excited states and doping play no part. The cell as a whole is neutral, though a vacancy and an interstitial in it can take opposite charges. Damage counts as lasting if it's still there at the end, however small the barrier to its healing, so much of it may not survive at room temperature. A stronger kick doesn't always leave more damage, and a narrow window of damage can be missed between the kicks that were tried, or below them.", "tests_of_the_method": "The cell's size, the friction and the rules for ending a trajectory were tested without DFT, on 180 thresholds in eight classical models of Si, diamond, SiC, GaN, CdTe, quartz and MgO, against longer runs in cells of about 4,000 atoms with no friction, and with the damage relaxed in both. Of the thresholds for any damage, 60% were the same and 86% within 20%, but 8% differed by over a factor of 1.5, and those for a vacancy and an interstitial did about as well. In the same models a search in steps of 9.5% found a lower window of damage in a tenth of the cases, a median 30% lower. The PAW files' errors at short range are from two free atoms' energy in r²SCAN, in VASP at 400 eV, less that with all electrons, in PySCF. Of 24 relaxed vacancy–interstitial pairs that were drawn at random (in Al2O3, AlN, GaAs, Ge, MgO, Si3N4, SiC, SiGe, SiO2), and run for 0.5 ps at about 250 K, 24 lasted. ", "lab_check": "In tetrahedral semiconductors this method passed its check against measurements. It sets r²SCAN's least threshold for a vacancy and an interstitial, over 10 to 16 directions, against one study's least threshold for each atom, as measured by irradiation with electrons: Si in Si, 10.4 against 12.9 eV (−19%, Loferski and Rappaport, Phys. Rev. 111, 432 (1958)); Ge in Ge, 9.52 against 14.5 eV (−34%, Loferski and Rappaport, Phys. Rev. 111, 432 (1958)); C in diamond, 31.1 against 35 eV (−11%, Phys. Rev. B 14, 3690 (1976)); C in SiC (3C), 18 against 21 eV (−14%, Limoge, C. R. Physique 9, 370 (2008)); As in GaAs, 10.4 against 10 eV (+4%, Barry et al., IEEE Trans. Nucl. Sci. 37, 1726 (1990)); P in InP, 10.4 against 8 eV (+30%, Massarani and Bourgoin, Phys. Rev. B 34, 2470 (1986)); Ga in GaN, 23.7 against 19 eV (+25%, IEEE Trans. Nucl. Sci. (2002)). The median error is 19%, against a pass mark of 25%. Of the 13 pairs whose measured values differ by a factor of 1.5 or more, 11 are in the right order, against a mark of 80%, and the error in their log ratios is 32% of those ratios' size, against a mark of 50%. Our rule for an empty site was changed after InP's first results had been seen. That is 7 of the 14 atoms that were planned, and the rest were left out for their cost and their little use in chips. Indium in InP wasn't among them, as its two measurements disagree (3 to 4 eV, and 6.7), but our 10.4 eV is at least 55% over both, and with 6.7 the pairs' order would just miss its mark. Our damage may be among any element and has to last only a picosecond or less, whereas a measurement is put down to one element, and sees only defects that last far longer.", "crystal_in_r²SCAN": {"name": "SiC (4H structure)", "axes_in_which_directions_are_indexed_Å": {"a": [3.077, 0.0, 0.0], "b": [-1.539, 2.665, 0.0], "c": [0.0, 0.0, 10.075]}, "volume_per_atom_Å³": 10.33, "masses_Da": {"Si": 28.08, "C": 12.01}, "shortest_distance_between_the_supercell's_images_Å": 13.7, "the_struck_atom's_bonds_Å": {"Si": [1.88, 1.89, 1.89, 1.89]}, "the_struck_atom's_Bader_charge": -2.74, "mean_Bader_charges": {"Si": 2.74, "C": -2.74}}, "direction": {"name": "random direction 4, along [0.59 −1 0.41 −0.04], 34° from pointing at a bonded neighbour", "unit_vector": [0.585, -0.807, -0.084], "atoms_near_its_line": [{"element": "Si", "ahead_Å": 0.16, "aside_Å": 1.88}, {"element": "Si", "ahead_Å": 1.56, "aside_Å": 1.05}, {"element": "C", "ahead_Å": 3.05, "aside_Å": 0.41}, {"element": "Si", "ahead_Å": 3.21, "aside_Å": 1.66}, {"element": "Si", "ahead_Å": 4.61, "aside_Å": 1.1}]}, "threshold_displacement_energy_in_r²SCAN": {"for_any_lasting_damage": {"eV": 28.4, "between_eV": [27.1, 29.7]}, "for_a_vacancy_and_an_interstitial": {"eV": 28.4, "between_eV": [27.1, 29.7]}, "about": "Each is the middle of the two kicks that it lies between. The second needs an empty site: one that is left over when as many sites as possible are each given an atom of their own, within 0.8 of their shortest bond, or 0.65 for an atom of another element that has a nearer site. The second is usually sought up to three times the first, or 153 eV. The first also counts switched bonds and swapped atoms, if they cost over 0.5 eV. Either counts damage among any of the crystal's elements, and not only the struck one."}, "kicks_tried_in_r²SCAN": [{"kick_eV": 11.9, "outcome": "no damage: the crystal healed", "farthest_move_of_the_struck_atom_Å": 1.26, "most_kinetic_energy_of_another_atom_eV": 2.1, "fs": 110, "steps": 67, "drift_in_energy_as_percent_of_the_kick": 1.3}, {"kick_eV": 14.3, "outcome": "no damage: the crystal healed", "farthest_move_of_the_struck_atom_Å": 1.49, "most_kinetic_energy_of_another_atom_eV": 2.6, "fs": 143, "steps": 86, "drift_in_energy_as_percent_of_the_kick": 1.4}, {"kick_eV": 17.2, "outcome": "no damage: the crystal healed", "farthest_move_of_the_struck_atom_Å": 1.95, "most_kinetic_energy_of_another_atom_eV": 3.0, "fs": 160, "steps": 69, "drift_in_energy_as_percent_of_the_kick": 0.1}, {"kick_eV": 20.6, "outcome": "no damage: the crystal healed", "farthest_move_of_the_struck_atom_Å": 2.99, "most_kinetic_energy_of_another_atom_eV": 3.4, "fs": 194, "steps": 93, "drift_in_energy_as_percent_of_the_kick": -0.2}, {"kick_eV": 24.8, "outcome": "no damage: the crystal healed as it was relaxed, after 2 C atoms had changed places", "farthest_move_of_the_struck_atom_Å": 3.82, "most_kinetic_energy_of_another_atom_eV": 3.8, "fs": 421, "steps": 174, "drift_in_energy_as_percent_of_the_kick": -0.1}, {"kick_eV": 27.1, "outcome": "no damage: the crystal healed, after 2 C atoms had changed places", "farthest_move_of_the_struck_atom_Å": 3.8, "most_kinetic_energy_of_another_atom_eV": 4.0, "fs": 244, "steps": 126, "drift_in_energy_as_percent_of_the_kick": -0.4}, {"kick_eV": 29.7, "outcome": "damage (empty sites: 1 C; atoms between sites or sharing one: 1 C)", "farthest_move_of_the_struck_atom_Å": 4.83, "most_kinetic_energy_of_another_atom_eV": 4.3, "stored_energy_eV": 11.96, "fs": 290, "steps": 136, "drift_in_energy_as_percent_of_the_kick": -0.1}], "course_of_the_weakest_damaging_kick_in_r²SCAN": {"kick_eV": 29.7, "columns": ["fs", "the struck atom's distance from its site, Å", "its kinetic energy, eV", "the cell's potential energy, eV"], "rows": [[2.58, 0.55, 25.23, 4.42], [3.63, 0.75, 21.04, 8.41], [4.73, 0.94, 17.14, 11.6], [7.24, 1.31, 15.94, 9.88], [10.75, 1.8, 13.59, 11.71], [16.13, 2.45, 6.83, 18.39], [23.71, 2.99, 4.21, 18.62], [36.92, 3.79, 1.88, 24.09], [53.53, 3.97, 0.86, 22.96], [81.2, 4.01, 0.84, 20.82], [122.01, 3.83, 0.07, 20.8], [180.84, 4.59, 0.38, 20.07], [272.57, 4.18, 0.25, 17.54]], "highest_potential_energy": {"eV": 25.54, "as_percent_of_the_kick": 86, "fs": 42.4, "the_struck_atom's_distance_from_its_site_Å": 4.04}, "most_kinetic_energy_of_another_atom": {"element": "Si", "eV": 4.25, "fs": 9.3}, "closest_approaches_Å": {"C–C": 1.25, "C–Si": 1.31, "Si–Si": 2.12}, "error_of_the_PAW_files_for_two_free_atoms_that_close_as_percent_of_the_kick": {"C–C": 0.1, "C–Si": 0.0}}, "what_it_leaves_in_r²SCAN": {"kick_eV": 29.7, "the_struck_atom_ends": "between sites, 4.3 Å from its start", "empty_sites": [{"element": "C", "from_the_struck_atom's_site_Å": 0.0}], "atoms_out_of_place": 1, "those_atoms": [{"atom": "the struck C (number 4)", "moved_Å": 4.33, "nearest_site": "C", "from_that_site_Å": 1.21, "from_the_nearest_empty_site_or_its_periodic_image_Å": 4.33, "neighbours_Å": [["C", 1.4], ["C", 1.47], ["Si", 1.87], ["Si", 2.05]]}], "atoms_that_took_a_like_atom's_site": 0, "stored_energy_eV": 11.96, "stored_as_percent_of_the_kick": 40}, "energies_by_method": {"about": "Single points in VASP, without spin, on the r²SCAN structures from the kick of 29.7 eV, each less the perfect cell's energy in the same method. They show how far the methods agree on the energies behind the threshold, and aren't thresholds themselves.", "potential_energy_of_its_highest_frame": {"r²SCAN": {"eV": 25.54}, "PBEsol": {"eV": 23.7, "percent_over_r²SCAN": -7.2}, "RPBE": {"eV": 24.23, "percent_over_r²SCAN": -5.1}, "HSE06": {"eV": 26.02, "percent_over_r²SCAN": 1.9}, "with_other_settings": {"r²SCAN on four k-points": {"eV": 25.46, "percent_over_r²SCAN": -0.3}}, "the_methods_agree_on_its_sign": true}, "energy_stored_in_the_relaxed_damage": {"r²SCAN": {"eV": 11.96}, "PBEsol": {"eV": 10.78, "percent_over_r²SCAN": -9.9}, "RPBE": {"eV": 11.08, "percent_over_r²SCAN": -7.4}, "HSE06": {"eV": 11.96, "percent_over_r²SCAN": 0.0}, "with_other_settings": {"r²SCAN on four k-points": {"eV": 11.94, "percent_over_r²SCAN": -0.1}}, "the_methods_agree_on_its_sign": true}, "spin": "In r²SCAN, a start from parallel moments on the atoms around the damage finds no lower state with spin."}, "projectiles_from_r²SCAN's_threshold_for_any_damage": {"about": "The least energy with which each could hand a free atom of this element 28.4 eV, in one head-on collision. These aren't a real ion's thresholds: it loses energy on its way in and pushes on several atoms at once, but in a compound can hand on more by way of another element's atom.", "ions_eV": {"H": 99.4, "He": 37.9, "B": 28.5, "F": 29.9, "Ar": 39.9, "As": 59.6, "Xe": 92.5}, "electron_keV": 137.0}, "structures": {"about": "Lengths are in Å, positions are Cartesian, and atoms are counted from 0.", "primitive_cell": {"symbols": ["Si", "Si", "Si", "Si", "C", "C", "C", "C"], "cell": [[3.0771, 0.0, 0.0], [-1.5386, 2.6649, 0.0], [0.0, 0.0, 10.075]], "positions": [[1.5386, 2.6649, 10.0748], [0.0, 0.0, 5.0373], [0.0, 1.7766, 2.519], [1.5386, 0.8883, 7.5565], [0.0, 0.0, 1.8881], [0.0, 0.0, 6.9256], [0.0, 1.7766, 4.4136], [1.5386, 0.8883, 9.4511]]}, "struck_atom_of_the_primitive_cell": 4, "supercell_in_primitive_vectors": [[-3, 0, 1], [3, 0, 1], [5, 4, 0]], "struck_atom_of_the_supercell": {"number": 4, "starts_at": [-6.155, 0.0, 11.963]}, "supercell_after_the_kick_of_29.7_eV": {"symbols": ["Si", "Si", "Si", "Si", "C", "C", "C", "C", "Si", "Si", "Si", "Si", "C", "C", "C", "C", "Si", "Si", "Si", "Si", "C", "C", "C", "C", "Si", "Si", "Si", "Si", "C", "C", "C", "C", "Si", "Si", "Si", "Si", "C", "C", "C", "C", "Si", "Si", "Si", "Si", "C", "C", "C", "C", "Si", "Si", "Si", "Si", "C", "C", "C", "C", "Si", "Si", "Si", "Si", "C", "C", "C", "C", "Si", "Si", "Si", "Si", "C", "C", "C", "C", "Si", "Si", "Si", "Si", "C", "C", "C", "C", "Si", "Si", "Si", "Si", "C", "C", "C", "C", "Si", "Si", "Si", "Si", "C", "C", "C", "C", "Si", "Si", "Si", "Si", "C", "C", "C", "C", "Si", "Si", "Si", "Si", "C", "C", "C", "C", "Si", "Si", "Si", "Si", "C", "C", "C", "C", "Si", "Si", "Si", "Si", "C", "C", "C", "C", "Si", "Si", "Si", "Si", "C", "C", "C", "C", "Si", "Si", "Si", "Si", "C", "C", "C", "C", "Si", "Si", "Si", "Si", "C", "C", "C", "C", "Si", "Si", "Si", "Si", "C", "C", "C", "C", "Si", "Si", "Si", "Si", "C", "C", "C", "C", "Si", "Si", "Si", "Si", "C", "C", "C", "C", "Si", "Si", "Si", "Si", "C", "C", "C", "C", "Si", "Si", "Si", "Si", "C", "C", "C", "C"], "cell": [[-9.2314, 0.0, 10.075], [9.2314, 0.0, 10.075], [9.2314, 10.6595, 0.0]], "positions": [[-4.61, 2.67, 20.16], [-6.17, 0.04, 15.17], [-6.11, 1.79, 12.71], [-4.61, 0.9, 17.65], [-5.74, -4.29, 11.5], [-6.17, 0.02, 17.05], [-6.17, 1.83, 14.58], [-4.61, 0.89, 19.54], [-1.51, 2.64, 20.15], [-3.12, 0.02, 15.09], [-3.09, 1.78, 12.59], [-1.53, 0.88, 17.63], [-3.21, 0.0, 11.95], [-3.08, 0.01, 17.0], [-3.08, 1.8, 14.49], [-1.51, 0.87, 19.53], [-3.06, 5.29, 20.13], [-4.61, 2.69, 15.14], [-4.61, 4.46, 12.59], [-3.06, 3.55, 17.63], [-4.61, 2.69, 11.96], [-4.61, 2.68, 17.02], [-4.61, 4.46, 14.48], [-3.05, 3.52, 19.52], [1.54, 2.68, 10.08], [-0.04, 0.02, 5.09], [0.02, 1.79, 2.54], [1.52, 0.9, 7.59], [0.03, 0.04, 1.9], [-0.02, 0.01, 6.96], [0.0, 1.79, 4.44], [1.53, 0.89, 9.47], [1.57, 2.63, 20.16], [-0.01, 0.0, 15.11], [-0.01, 1.76, 12.6], [1.56, 0.87, 17.64], [-0.06, -0.02, 11.97], [0.01, 0.0, 17.0], [0.0, 1.78, 14.49], [1.6, 0.84, 19.56], [0.02, 5.31, 20.15], [-1.53, 2.67, 15.11], [-1.53, 4.44, 12.58], [0.01, 3.54, 17.64], [-1.54, 2.66, 11.96], [-1.52, 2.66, 17.0], [-1.52, 4.44, 14.47], [0.03, 3.53, 19.54], [-1.55, 7.98, 20.15], [-3.06, 5.33, 15.08], [-3.08, 7.11, 12.59], [-1.53, 6.21, 17.62], [-3.07, 5.34, 11.96], [-3.04, 5.31, 16.96], [-3.07, 7.11, 14.48], [-1.52, 6.2, 19.52], [4.61, 2.66, 20.14], [3.07, -0.01, 15.1], [3.08, 1.76, 12.6], [4.62, 0.89, 17.61], [3.06, -0.01, 11.97], [3.08, -0.01, 16.99], [3.08, 1.78, 14.49], [4.65, 0.9, 19.47], [3.08, 5.33, 20.15], [1.55, 2.66, 15.11], [1.53, 4.41, 12.57], [3.08, 3.56, 17.62], [1.53, 2.64, 11.97], [1.55, 2.66, 17.0], [1.55, 4.45, 14.47], [3.08, 3.55, 19.52], [1.53, 7.99, 20.15], [0.01, 5.33, 15.11], [-0.01, 7.1, 12.6], [1.54, 6.22, 17.63], [0.02, 5.33, 11.95], [0.01, 5.32, 17.0], [0.01, 7.11, 14.5], [1.54, 6.21, 19.53], [-0.02, 10.66, 20.16], [-1.54, 7.99, 15.11], [-1.52, 9.76, 12.61], [-0.01, 8.89, 17.65], [-1.54, 7.99, 11.96], [-1.53, 7.99, 17.0], [-1.54, 9.77, 14.5], [-0.01, 8.88, 19.54], [7.69, 2.66, 20.16], [6.15, 0.0, 15.11], [6.18, 1.74, 12.6], [7.68, 0.89, 17.65], [6.17, -0.02, 11.96], [6.16, 0.0, 16.99], [6.16, 1.77, 14.49], [7.69, 0.88, 19.54], [6.15, 5.33, 20.14], [4.62, 2.66, 15.13], [4.72, 4.33, 12.68], [6.15, 3.56, 17.64], [4.64, 2.61, 11.97], [4.61, 2.67, 17.0], [4.65, 4.43, 14.54], [6.15, 3.55, 19.53], [4.61, 8.0, 20.15], [3.09, 5.37, 15.05], [3.07, 7.93, 12.76], [4.61, 6.23, 17.62], [3.19, 5.14, 12.09], [3.08, 5.35, 16.97], [3.07, 7.21, 14.49], [4.61, 6.22, 19.52], [3.07, 10.66, 20.16], [1.51, 8.02, 15.17], [1.47, 9.79, 12.73], [3.07, 8.89, 17.65], [1.42, 8.09, 11.96], [1.53, 8.0, 17.04], [1.48, 9.8, 14.58], [3.07, 8.88, 19.54], [9.22, 5.33, 20.14], [7.69, 2.67, 15.13], [7.73, 4.4, 12.59], [9.22, 3.56, 17.64], [7.72, 2.64, 11.97], [7.69, 2.67, 17.01], [7.69, 4.44, 14.49], [9.22, 3.55, 19.54], [7.7, 8.0, 20.15], [6.17, 5.34, 15.14], [6.16, 6.99, 12.61], [7.69, 6.23, 17.64], [6.2, 5.24, 11.96], [6.16, 5.34, 17.02], [6.13, 7.11, 14.49], [7.69, 6.22, 19.53], [6.17, 10.66, 20.15], [4.62, 8.07, 15.12], [4.07, 10.23, 12.43], [6.16, 8.9, 17.64], [4.53, 7.38, 11.75], [4.62, 8.02, 17.01], [4.55, 9.84, 14.48], [6.16, 8.88, 19.53], [12.3, 5.44, 20.01], [10.76, 2.69, 15.15], [10.79, 4.43, 12.6], [12.31, 3.56, 17.64], [10.81, 2.63, 11.98], [10.76, 2.68, 17.03], [10.76, 4.45, 14.49], [12.32, 3.58, 19.54], [10.77, 7.99, 20.14], [9.22, 5.34, 15.1], [9.21, 7.1, 12.59], [10.75, 6.22, 17.59], [9.25, 5.31, 11.96], [9.22, 5.33, 16.99], [9.21, 7.11, 14.48], [10.72, 6.22, 19.48], [9.27, 10.65, 20.15], [7.68, 8.0, 15.11], [7.58, 9.76, 12.6], [9.23, 8.88, 17.63], [7.64, 7.97, 11.96], [7.69, 8.0, 17.0], [7.66, 9.78, 14.49], [9.24, 8.88, 19.52], [13.86, 7.92, 20.02], [12.3, 5.33, 15.1], [12.3, 7.11, 12.59], [13.88, 6.19, 17.54], [12.31, 5.33, 11.96], [12.3, 5.33, 16.98], [12.3, 7.11, 14.48], [13.93, 6.17, 19.37], [12.44, 10.56, 20.16], [10.76, 7.99, 15.09], [10.73, 9.76, 12.59], [12.31, 8.86, 17.59], [10.75, 7.99, 11.96], [10.76, 7.99, 16.97], [10.75, 9.77, 14.48], [12.32, 8.81, 19.47], [15.37, 10.66, 20.15], [13.85, 7.99, 15.09], [13.84, 9.76, 12.59], [15.39, 8.88, 17.61], [13.84, 7.99, 11.96], [13.86, 7.99, 16.96], [13.84, 9.77, 14.48], [15.38, 8.88, 19.51]]}}, "run_times": ["r²SCAN relaxation of the crystal's own cell in VASP (8 atoms): 116 s on 16 vCPUs (AMD EPYC).", "r²SCAN relaxation in VASP (192 atoms): 622 s on 32 vCPUs (AMD EPYC).", "a leg of a r²SCAN trajectory in VASP, 16 runs (192 atoms): 355 to 3,741 s each on 32 vCPUs (AMD EPYC, Intel Xeon).", "r²SCAN relaxation after a trajectory, in VASP, 2 runs (192 atoms): 510 to 711 s each on 32 vCPUs (AMD EPYC, Intel Xeon).", "single points in VASP (r²SCAN, PBEsol, RPBE), 3 runs (192 atoms): 242 to 808 s each on 32 vCPUs (Intel Xeon).", "single point in VASP (r²SCAN), 4 runs (192 atoms): 236 to 835 s each on 32 vCPUs (AMD EPYC, Intel Xeon).", "single points in VASP (r²SCAN, HSE06), 3 runs (192 atoms): 973 to 1,263 s each on 32 vCPUs (AMD EPYC).", "r²SCAN single point in VASP, with Bader's charges by critic2 (192 atoms): 201 s on 32 vCPUs (AMD EPYC)."]}